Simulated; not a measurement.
{"formula": "Ag3PO4", "space_group": "P-43n", "property": "an insulator's gap by GW with its levels iterated, and r²SCAN's screening held", "method": {"name": "evGW₀, starting from the crystal as relaxed in r²SCAN", "program": "VASP 6.6.1; our DFT code", "as_run": ["evGW₀, by VASP on top of our DFT code's G₀W₀, on the structure that r²SCAN relaxed in our DFT code, without spin–orbit coupling or phonons. The levels in G are iterated, while the orbitals and the screening stay r²SCAN's."], "by_quantity": ["band gap, least direct gap: evGW₀"], "in_general": "The quasiparticle levels are put back into the Green's function until they reproduce themselves, while the orbitals and the screening stay r²SCAN's. That suits s and p semiconductors, and fails where r²SCAN's bands are poor. Spin–orbit coupling and phonons are left out. On nine simple solids it missed measured gaps, with phonons' effect removed, by 0.1 eV on average and 0.4 at worst. Our DFT code calculates the first step and VASP the further cycles. Our own scripts extrapolate the first step in plane waves and k-points, add the cycles' change, and interpolate onto denser bands."}, "notes": ["evGW₀, by VASP on top of our DFT code's G₀W₀, on the structure that r²SCAN relaxed in our DFT code, without spin–orbit coupling or phonons. The levels in G are iterated, while the orbitals and the screening stay r²SCAN's."], "structure": {"cell": {"a": 6.019}, "sites": [["Ag", "6c", 0.25, 0.5, 0], ["P", "2a", 0, 0, 0], ["O", "8e", 0.1488, 0.1488, 0.1488]], "relaxed_in": "r²SCAN", "starting_structure": "a measured one from the Crystallography Open Database"}, "values": {"band_gap_by_evGW₀_in_eV": 2.48, "least_direct_gap_by_evGW₀_in_eV": 2.62}, "notes_on_the_results": {"notes": ["Band gap by evGW₀: 2.48 eV, indirect, from M to Γ. The least direct gap is 2.62 eV, at Γ.", "Between the two edge states r²SCAN gives a gap of 0.59 eV, one step of GW from it gives 2.17 and evGW₀ gives 2.48.", "One step keeps only the share Z of the correction, 0.76 at the top and 0.82 at the bottom, and iterating the levels restores part of the rest.", "Convergence: the first step is our DFT code's, extrapolated in its k-mesh and basis, with a remainder that is fitted to higher cutoffs in small cells. What the cycles add to it is VASP's, on 16 k-points with the screening cut off at 100 eV. The numerical error is about ±0.10 eV, its largest part from the first step's extrapolations."], "on_the_method": {"caveats": ["The numerical error is about ±0.10 eV, its largest part from the first step's extrapolations."], "uncertainty_of_the_calculation": {"band gap": "0.1 eV"}}}, "run_times": {"this_calculation": ["Our DFT code, G₀W₀@r²SCAN quasiparticle energies with their ground state, 4 runs (16 atoms): from 12 s (4 k-points, 581 bands, 100 eV screening cutoff) to 66 s (32 k-points, 581 bands, 100 eV screening cutoff) on 4 vCPUs (Intel Xeon), summing to 2.3 min.", "Our DFT code, G₀W₀@r²SCAN quasiparticle energies with their ground state, 2 runs (16 atoms): 37 s (4 k-points, 2,162 bands, 260 eV screening cutoff) and 76 s (4×4×4 k-mesh, 581 bands, 100 eV screening cutoff) on 16 vCPUs (Intel Xeon).", "Our DFT code, r²SCAN single point with band energies (16 atoms, 5×5×5 k-mesh, bands at 6 k-points): 10 s on 4 vCPUs (Intel Xeon)."]}}